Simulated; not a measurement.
{"formula": "C17H9Cl2NO3Zn", "space_group": "P-1", "property": "refractive index and optical absorption", "method": {"name": "r²SCAN+rVV10 by independent particles, moved to HSE06's gap, without excitons, local fields, phonons or spin–orbit coupling", "program": "dft", "known_error": "In our tests on three crystals of molecules or rare-gas atoms the refractive index was 6 to 9% too high, partly because their relaxed cells are denser than the measured ones."}, "notes": ["Local fields, which are strong in a molecule or a molecular ion, would lower the index most along its bonds, and can halve the birefringence, though they hardly changed a carbonate's.", "The onsets rest on HSE06's gap, which is too narrow in such crystals, and leave out excitons, which lower a real edge and so take back much of that error, or reverse it. In our two tests, that gap lay 0.3 and 0.4 eV above the measured edge of absorption.", "Coordinates of k are in the reciprocal axes of the conventional cell."], "caution": "The crystal's structure or ground state is in some doubt; see the notes after the results.", "structure": {"cell": {"a": 8.064, "b": 9.239, "c": 9.807, "alpha": 99.24, "beta": 97.46, "gamma": 91.99}, "sites": [["N", "2i", 0.0567, 0.3407, 0.2059], ["H", "2i", 0.018, 0.1445, 0.6165], ["H", "2i", 0.1141, 0.5981, 0.9463], ["H", "2i", 0.1231, 0.3418, 0.8242], ["H", "2i", 0.2391, 0.9268, 0.8526], ["H", "2i", 0.4106, 0.9812, 0.7673], ["H", "2i", 0.3744, 0.8654, 0.2736], ["H", "2i", 0.3655, 0.6183, 0.1299], ["H", "2i", 0.4359, 0.0846, 0.4972], ["H", "2i", 0.4725, 0.5758, 0.7901], ["Zn", "2i", 0.1324, 0.1434, 0.0971], ["C", "2i", 0.0392, 0.5603, 0.846], ["C", "2i", 0.0433, 0.4177, 0.777], ["C", "2i", 0.0555, 0.7736, 0.4266], ["C", "2i", 0.0546, 0.628, 0.3528], ["C", "2i", 0.1563, 0.8034, 0.5513], ["C", "2i", 0.155, 0.5214, 0.4098], ["C", "2i", 0.1502, 0.3806, 0.3304], ["C", "2i", 0.2554, 0.6975, 0.6075], ["C", "2i", 0.2595, 0.5547, 0.5413], ["C", "2i", 0.2524, 0.2666, 0.3793], ["C", "2i", 0.2983, 0.9094, 0.758], ["C", "2i", 0.359, 0.4432, 0.5953], ["C", "2i", 0.3528, 0.3011, 0.5148], ["C", "2i", 0.4501, 0.7812, 0.3105], ["C", "2i", 0.4439, 0.6413, 0.2302], ["C", "2i", 0.4474, 0.1911, 0.5633], ["C", "2i", 0.4628, 0.4693, 0.7244], ["O", "2i", 0.1816, 0.932, 0.6403], ["O", "2i", 0.2515, 0.1444, 0.3032], ["O", "2i", 0.3414, 0.7593, 0.7298], ["Cl", "2i", 0.1073, 0.8836, 0.081], ["Cl", "2i", 0.3454, 0.2209, 0.9979]], "relaxed_in": "r²SCAN+rVV10", "starting_structure": "a measured one from the Crystallography Open Database"}, "values": {"refractive_index_at_long_wavelengths": 2.04, "electronic_permittivity": 4.15, "refractive_index_at_589_nm": 2.39, "refractive_index_at_589_nm_by_polarisation": {"at 37° from a": 1.67, "at 46° from c": 2.42, "at 31° from b": 2.92}, "birefringence_at_long_wavelengths": 0.692, "birefringence_at_589_nm": 1.251, "abbe_number": null, "onset_of_direct_absorption_at_1_per_μm_eV": 2.39, "onset_above_band_gap_eV": 0.16, "onset_of_direct_absorption_at_10_per_μm_eV": 2.39, "direct_absorption_at_589_nm_per_μm": 0, "efficiency_of_an_ideal_solar_cell_0.5_μm_thick_by_direct_absorption_percent": 13.6}, "ground_state": {"method": "r²SCAN+rVV10", "program": "dft", "energy_above_hull_meV_per_atom": 237, "magnetic_order": "none"}, "notes_on_the_results": {"notes": ["Every transition is moved up by 0.58 eV, which makes the least direct gap 2.39 eV, as in HSE06. The band gap in HSE06 is 2.23 eV, and without phonons nothing is absorbed between the two.", "The transition across r²SCAN+rVV10's least direct gap, at a point near k = (0.25, 0.19, 0.08), is weak: its Kane energy 2|p|²/m is 0.50 eV, as a mean over polarisations. The first transition at that point whose mean Kane energy is 1 eV or more lies 2.15 eV higher. But absorption is strong just above that gap, so the transition across the least direct gap doesn't describe the edge.", "Some polarisation reaches 1 per μm at 2.39 eV, and at 2.59 eV all of them do, a spread of 0.20 eV. The first polarisation lies at 24° from b and the last at 38° from c, 89° apart.", "Up to 9 eV, the mean ε₂, smoothed by 0.1 eV, has 6 peaks, of which the lowest in energy and the most prominent are 4.1 at 2.5 eV, 4.9 at 4.8 eV, 2.4 at 5.8 eV and 1.5 at 7.0 eV.", "The mean index doesn't rise from 656 nm to 486, where it is 2.26 and 2.03, so it has no Abbe number.", "Sunlight (AM1.5G) offers 10.1 mA/cm² above the band gap of 2.23 eV, of which a film 500 nm thick on a mirror, with no reflection at its front, absorbs 7.7 by direct transitions. With only the radiative loss of a perfect absorber with that gap, a film's efficiency would be 13.6%.", "The remaining notes are on the crystal's structure and ground state.", "Its volume ends 5% smaller than in the measured structure from which it began. The calculation leaves out thermal and zero-point expansion.", "In our tests on crystals of molecules, so narrow a gap in r²SCAN+rVV10 was typically 25 to 40% narrower than HSE06's, which may itself be too narrow."]}, "run_times": {"this_property": ["HSE06 single point with band energies (66 atoms, 12 k-points, bands at 7 k-points): 69 s on 32 vCPUs (Intel Xeon).", "r²SCAN+rVV10 single point with independent-particle optics (66 atoms, 24 k-points, 293 bands, k·p interpolation between the k-points): 51 s on 16 vCPUs (AMD EPYC).", "r²SCAN+rVV10 single point with independent-particle optics (66 atoms, 24 k-points, 1 k-point for the optics, 87 empty bands): 43 s on 16 vCPUs (Intel Xeon).", "Together these used 62 vCPU-minutes."]}}